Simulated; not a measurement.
{"formula": "CaZn2As2", "space_group": "P-3m1", "property": "refractive index and optical absorption", "method": {"name": "r²SCAN by independent particles, moved to HSE06's gap, without excitons, local fields, phonons or spin–orbit coupling", "program": "dft", "known_error": "In our tests on 54 crystals with direct gaps over 1.2 eV, it missed the refractive index measured below the gap by 3% on average, while Abbe numbers were about a quarter too high, and absorption near the edge was often only half the measured."}, "notes": ["The onsets share the error of HSE06's gap. In our tests on 150 semiconductors to which it gave 1 to 4 eV, HSE06 missed the measured gap by 0.3 eV on average, and was up to about 1 eV too narrow in ionic ones."], "caution": "Some of these results are doubtful; see the notes after them.", "structure": {"cell": {"a": 4.146, "c": 6.988}, "sites": [["Ca", "1a", 0, 0, 0], ["Zn", "2d", "1/3", "2/3", 0.3692], ["As", "2d", "1/3", "2/3", 0.7404]], "relaxed_in": "r²SCAN", "starting_structure": "a measured one from the Crystallography Open Database"}, "values": {"refractive_index_at_long_wavelengths": 3.19, "electronic_permittivity": 10.2, "refractive_index_at_589_nm": 3.76, "refractive_index_at_589_nm_by_polarisation": {"across c": 3.76, "along c": 3.74}, "birefringence_at_long_wavelengths": 0.042, "birefringence_at_589_nm": 0.021, "abbe_number": null, "onset_of_direct_absorption_at_1_per_μm_eV": 1.98, "onset_above_band_gap_eV": 0.69, "onset_of_direct_absorption_at_10_per_μm_eV": 2.6, "direct_absorption_at_589_nm_per_μm": 2.3, "efficiency_of_an_ideal_solar_cell_0.5_μm_thick_by_direct_absorption_percent": 17.8}, "ground_state": {"method": "r²SCAN", "program": "dft", "energy_above_hull_meV_per_atom": 0, "magnetic_order": "none"}, "notes_on_the_results": {"notes": ["Every transition is moved up by 0.41 eV, which makes the least direct gap 1.29 eV, as in HSE06. That is also its band gap.", "The transition across r²SCAN's least direct gap, at Γ, is forbidden or nearly so: its Kane energy 2|p|²/m is under 0.01 eV. The first transition at that point whose mean Kane energy is 1 eV or more lies 0.69 eV higher.", "Direct absorption that is under 1 per μm, but can still matter in a thick piece, begins at the least direct gap of 1.29 eV.", "Some polarisation reaches 1 per μm at 1.93 eV, and at 2.09 eV all of them do, a spread of 0.15 eV. By axis, it is first reached at 1.93 eV across c and 2.09 eV along c.", "Up to 8 eV, the mean ε₂, smoothed, has a peak of 22 at 4.2 eV.", "Light of 589 nm lies above the direct gap, so the index there is the real part of a complex one, which we haven't tested and which can change fast with the wavelength. The mean index rises by 0.4846 from 656 to 486 nm, for an Abbe number of 5.7, which doesn't count, since the crystal absorbs at or near those wavelengths.", "Sunlight (AM1.5G) offers 36.2 mA/cm² above the band gap of 1.29 eV, of which a film 500 nm thick on a mirror, with no reflection at its front, absorbs 19.8. With only the radiative loss of a perfect absorber with that gap, a film's efficiency would be 17.8%.", "Spin–orbit coupling, which is left out, narrows the band gap by 0.09 eV, and may move the onsets by as much.", "The remaining notes are on the crystal's structure and ground state.", "At its size, the gap in r²SCAN is typically 20 to 40% too narrow, by our tests, and can be under half the real one."]}, "run_times": {"this_property": ["HSE06 single point with band energies (5 atoms, 196 k-points, bands at 1 k-point): 19 s on 16 vCPUs (AMD EPYC).", "r²SCAN single point with independent-particle optics, 2 runs (5 atoms, 375 k-points): 17 s (1 k-point for the optics, 13 empty bands) and 4.8 min (26 empty bands) on 4 vCPUs (AMD EPYC).", "Together these used 26 vCPU-minutes."]}}